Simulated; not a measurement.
{"formula": "K3Mg2CoF9", "space_group": "P-3m1", "property": "Bader charges", "method": {"name": "r²SCAN+U (U = 2.3 eV on Co), with Bader's analysis of the density", "program": "our DFT code", "known_error": "In our tests on over 100 crystals, our DFT code's and VASP's mean charges of an element differed by 0.01 e in the median, and by about 0.3 e at most, in perchlorates, where our DFT code's match a calculation with all the electrons."}, "notes": ["A Bader charge is not an oxidation state: in a salt it's usually smaller, and in an alloy it also counts how the atoms share the space.", "Our own script averages the atoms' charges, and gives any maximum of the density on a bond between two like atoms of a non-metal or metalloid to those atoms.", "The remaining notes are on the crystal's structure and ground state.", "In our tests on five chlorides and bromides, the gap in r²SCAN with a U was up to 1.5 eV too narrow. We have tested no fluoride, whose gap may be several eV too narrow.", "r²SCAN+U can choose the wrong magnetic order, or give one to a crystal that really has none."], "caution": "The crystal's structure or ground state is in some doubt; see the notes after the results.", "structure": {"cell": {"a": 5.67, "c": 6.943}, "sites": [["K", "1a", 0, 0, 0], ["K", "2d", "1/3", "2/3", 0.3366], ["Mg", "2d", "1/3", "2/3", 0.8376], ["Co", "1b", 0, 0, 0.5], ["F", "3e", 0.5, 0, 0], ["F", "6i", 0.1695, 0.8305, 0.6699]], "relaxed_in": "r²SCAN+U (U = 2.3 eV on Co)", "starting_structure": "a calculated one from the Alexandria database"}, "values": {"mean_charges_e": {"K": 0.89, "Mg": 1.79, "Co": 1.54, "F": -0.87}, "mean_basin_volumes_Å3": {"K": 17.2, "Mg": 4.4, "Co": 8.9, "F": 13.8}}, "ground_state": {"method": "r²SCAN+U", "program": "our DFT code", "energy_above_hull_meV_per_atom": 1, "magnetic_order": "ferromagnetic", "kind_of_order_is_decided_in_this_method": false}, "notes_on_the_results": {"notes": ["The remaining notes are on the crystal's structure and ground state.", "The magnetic order is undecided, since the lowest states are too close to rank with confidence."]}, "run_times": {"this_property": ["Our DFT code, r²SCAN+U single point with Bader charges (15 atoms, 288 k-points, spin-polarised): 22 s on 16 vCPUs (Intel Xeon)."]}}